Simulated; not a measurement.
{"step": "IrF6* → IrF5* + F*", "covered_by": "H*, 6 in the cell, or 5.5 a nm²", "face": "Ir(211)", "about": "Part of a network of reactions for the thermal atomic layer deposition of Ir on itself. The slab was cut from the crystal at rev-vdW-DF2's lattice (a = 3.859 Å), and is 8.5 Å thick, with its lowest 50% of atoms held. It has (111) terraces three atoms wide, between (100) steps. In rev-vdW-DF2's tests of this slab with Cl, CO and an adatom, a finer k-mesh than the energies' moved an energy of adsorption by up to 0.008 eV (0.4%), a wider cell (where the site was the same) by 0.009 eV (0.5%), and more held layers by 0.02 eV (1.2%), where the percentages are of those energies' mean size.", "method": "Plane-wave PAW DFT in our DFT code. rev-vdW-DF2 made the structures and vibrations, from starts that learned potentials proposed, and r²SCAN+rVV10, optB88-vdW and RPBE are single points on those structures. optB88-vdW is close kin to rev-vdW-DF2, so their agreement shows little. RPBE has no dispersion, so it binds large fragments too weakly, to the slab and to each other. A star marks what is adsorbed. Energies are electronic, with no zero-point energy unless they say so. PET-MAD ran with D3 dispersion. The slab is Ir72, with its lowest 36 atoms held, in a cell of 1.09 nm² by 25 Å, with a dipole correction. Its k-mesh is 2×2 shifted for structures and 3×3 shifted for energies, which are extrapolated from a Gaussian smearing of 0.2 eV. Each energy had a search for lower electronic states. rev-vdW-DF2's also tested for a magnet, and the other methods have spin only where it found one. In a bond or a structure the slab's atoms are marked (s) and the layer's (l), and z is from the slab's highest atom under the layer alone. Atoms count as bonded within 1.22 times the sum of their covalent radii plus 0.1 Å, and hollows of different stacking aren't told apart. Wavenumbers are with the slab held still, so by the reduced mass the stretch of a bond to one of its atoms is too low, by up to about half where that atom is much the lighter. The layer is held still too, so the stretch of a heavy atom's bond to one of its light atoms can be several times too low. The layer's copies are spectators, and whatever the equation names is added to them. Every structure has that same count, which stay whole on the slab but are arranged anew, and its energy is taken against the layer alone, as its own search arranged it, which needn't be the lowest way. What is added can squeeze the spectators into the rest of a small cell, which can cost more than on a wide face at this coverage. Only a metal atom that is added, bare or in a complex, may bond to spectators, and not if one of its ligands is their like. Any other bond to one counts as another species, and so as another step. Whether such a layer would form, or last at a process's temperature, isn't tested here. Each reactant and product is at its lowest found, in a cell of its own with the whole layer. But IrF6* was sought by landing the free molecule, so a lower form may lie behind a barrier. A path may pass through such a form, and the values still count from the given one.", "the_layer_alone_in_rev-vdW-DF2": {"copies_by_their_bonds": {"H to 2 Ir": 6}}, "search": "The learned potential PET-MAD began 18 scans and 40 guesses with the bonds half made, tried tops in 64 further arrangements of the spectators, and refined the lowest. A further search put DFT's top on the clean face among the spectators. DFT tried only the lowest few paths, and a lower one may exist. Moves between sites, of the spectators too, are taken to be faster than the step.", "known_errors": ["Against 15 barriers of small molecules on Ru, Rh, Ir and NiAl, derived from measurements (three are those of functionals that match molecular beams, one of them RPBE), the mean absolute error was 0.41 eV (46% of the mean size) in rev-vdW-DF2, 0.50 (55%) in r²SCAN+rVV10, 0.35 (39%) in optB88-vdW and 0.16 (18%) in RPBE. On average rev-vdW-DF2 put the 7 from the gas 0.56 eV (77%) too low, the 5 splittings on the surface 0.29 eV (31%) too low and the 3 recombinations 0.28 eV (22%) too high. In rev-vdW-DF2, 29 differences between them of over 0.2 eV (0.87 on average) were 58% off, and 86% had the right sign. So rev-vdW-DF2 missed our pass mark (0.2 eV and 25%, with differences under 50% off and 85% right in sign). RPBE met it. Trends between faces are barely tested. No measured case had a halogen, a precursor or a large ligand, or was on Mo or a silicide.", "In all 26 whole reactions that were checked against tabulated enthalpies (of metal halides, carbonyls and RuO₄), all four methods put the way from the gaseous precursor to the film too far uphill, by a mean 1.6 to 1.9 eV a molecule (47% to 57% of the mean size). Their spread doesn't show this error, and how it's shared among the steps is unknown.", "That check is of clean faces. Among spectators only two values were checked, water's binding among O on Ru and CO's barrier to burning among O on Rh (with 0.44 of a layer, against the measured 0.5), and the mean absolute error was 0.18 eV (20% of the mean size) in rev-vdW-DF2, 0.33 (37%) in r²SCAN+rVV10, 0.18 (21%) in optB88-vdW and 0.27 (30%) in RPBE. These are too few for a pass.", "A lower arrangement may exist. A fragment that is no step's reactant has seldom had such a start.", "Of 161 random states and tops on covered faces, a search twice as long from another seed found one lower by over 0.1 eV for 29 (18%), by 1.12 eV at most, and only a higher one for 25. It found one for 1 of the 2 that had none.", "In 14 random cases with no spin in the narrower cells, VASP's r²SCAN+rVV10 gave the saddles' heights over their two ends within 0.008 eV of this program's on average (1.0% of their mean size), and 0.04 eV at worst."], "outcome": "The top is a saddle that was converged on DFT's forces, with a negative curvature along its mode. DFT relaxations from its two sides gave the structures before and after it. Those could stop at 0.05 eV/Å, so either may be a shelf and no true minimum.", "top_above_the_reactants_eV": {"covered": {"rev-vdW-DF2": 0.24, "r²SCAN+rVV10": 0.14, "optB88-vdW": 0.33, "RPBE": 0.4, "range": "0.26 eV, 94% of their mean size (0.19 eV without RPBE)"}, "clean": {"rev-vdW-DF2": 0.0, "r²SCAN+rVV10": -0.03, "optB88-vdW": -0.01, "RPBE": 0.03}}, "top_above_the_free_molecule_eV": {"covered": {"rev-vdW-DF2": -1.82, "r²SCAN+rVV10": -2.4, "optB88-vdW": -1.94, "RPBE": -0.46, "range": "1.94 eV, 117% of their mean size (0.58 eV without RPBE)", "signs": "agree"}, "clean": {"rev-vdW-DF2": -2.92, "r²SCAN+rVV10": -3.5, "optB88-vdW": -3.08, "RPBE": -1.72}}, "rise_of_the_top_from_the_clean_face_eV": {"rev-vdW-DF2": 1.1, "r²SCAN+rVV10": 1.1, "optB88-vdW": 1.14, "RPBE": 1.27, "range": "0.17 eV, 15% of their mean size (0.04 eV without RPBE)", "signs": "agree"}, "entrance": "PET-MAD pressed the molecule through the layer onto the slab and lifted it off in several ways, and DFT relaxed only the highest point of the lowest one or two, with the height of its centre held and springs that keep its bonds from stretching far, which can raise it. A point whose layer then moved by over 0.8 Å is passed over, so the easiest way in may be lower. It lay 3.0 Å from the slab, and at -0.94 eV against the free molecule in rev-vdW-DF2. So no clear barrier over the gas was seen, but the potential may hide one further in. In rev-vdW-DF2 it takes 0.5 eV/Å to hold it there, so it's on a steep slope, and the top lies elsewhere.", "rates": {"about": "By transition-state theory, at kT/h over the highest in free energy of the top and the two sides, with no tunnelling, diffusion or count of equivalent paths. Where two fragments meet, a constant is per site, and is to be multiplied by both coverages. The adsorbate's atoms vibrate harmonically on a rigid slab, with imaginary modes and those under 50 cm⁻¹ raised to that, which understates the entropy of what is loosely bound. They leave out the layer's own vibrations and the entropy of its arrangements. The products apart have no energy here, so no rise to them is counted.", "°C": [200, 300, 400], "forward": {"rev-vdW-DF2_zero_point_change_to_the_top_eV": -0.01, "rev-vdW-DF2_prefactor_over_the_top_at_300_°C_per_s": "2.6e+12", "log10_rate_constant_per_s": {"rev-vdW-DF2": [9.9, 10.4, 10.7], "r²SCAN+rVV10": [11.0, 11.2, 11.4], "optB88-vdW": [9.1, 9.7, 10.1], "RPBE": [8.3, 9.0, 9.5], "range": [2.7, 2.2, 1.9], "range_without_RPBE": [1.9, 1.5, 1.3]}}, "from_the_gas": {"about": "Of an ideal gas that is trapped at every collision, and then either leaves or takes this step, on 15 sites a nm². It assumes a free way to where the path begins, which may be a ready hole in the layer, so the real chance may be orders of magnitude lower.", "collisions_per_site_and_s_at_10_Pa": [4600.0, 4200.0, 3900.0], "log10_chance_per_collision_if_the_way_in_is_free": {"rev-vdW-DF2": [0.0, 0.0, 0.0], "r²SCAN+rVV10": [0.0, 0.0, 0.0], "optB88-vdW": [0.0, 0.0, 0.0], "RPBE": [-0.1, -0.3, -0.6], "range": [0.1, 0.3, 0.6], "range_without_RPBE": [0.0, 0.0, 0.0]}}}, "in_rev-vdW-DF2": {"apart": {"IrF6*": "F to 1 Ir (×3)", "F*": "F to 2 Ir"}, "along_the_path": {"before": {"eV_against_the_top_on_the_structures_mesh": -0.06, "parting_Ir1–F2_Å": 2.1, "bonded": "Ir to 1 Ir; F to 1 Ir (×3)"}, "top": {"eV_against_the_top_on_the_structures_mesh": 0.0, "parting_Ir1–F2_Å": 2.41, "bonded": "Ir to 1 Ir; F to 2 Ir; F to 1 Ir (×2)"}, "after": {"eV_against_the_top_on_the_structures_mesh": -0.29, "parting_Ir1–F2_Å": 3.06, "bonded": "Ir to 1 Ir; F to 2 Ir; F to 1 Ir (×2)"}}, "at_the_top": {"bonds_to_the_slab_Å": {"Ir1–Ir(s)": [2.6], "F2–Ir(s)": [2.14, 2.23], "F4–Ir(s)": [2.1], "F6–Ir(s)": [2.06]}, "own_bonds_Å": {"Ir1–F3": 1.87, "Ir1–F4": 2.11, "Ir1–F5": 1.88, "Ir1–F6": 2.11, "Ir1–F7": 1.9}, "bader_charge_e": -1.38, "bader_charges_e": {"Ir1": 1.81, "F2": -0.56, "F3": -0.46, "F4": -0.58, "F5": -0.49, "F6": -0.57, "F7": -0.52}, "work_function_eV": {"the_layer_alone": 5.71, "with_it": 6.98}, "wavenumbers_cm-1": "93i 38 45 81 100 114 132 181 190 208 223 232 237 343 364 366 406 409 607 620 634", "to_the_nearest_spectators_Å": ["F4–H(l) 2.83", "F2–H(l) 2.90", "F4–H(l) 3.07"], "structure_Å": "Ir1 0.00 0.00 2.42; F2 2.25 -0.16 1.59; F3 -1.55 0.08 3.47; F4 -1.47 -1.01 1.30; F5 1.12 0.89 3.65; F6 -0.76 1.93 2.01; F7 0.58 -1.75 2.86; Ir(s) 0.90 0.33 0.00; Ir(s) 3.10 -1.49 0.02; Ir(s) -1.48 -0.53 -0.75; Ir(s) -1.18 2.07 -0.01; H(l) -2.18 -3.54 0.25; H(l) 4.30 -2.16 1.18; H(l) -4.24 -1.83 0.26"}}, "notes": ["IrF6* is bound differently on the clean face (Ir to 1 Ir; F to 1 Ir (×3)), so the two faces' values are of unlike states.", "Where a top lies below the reactants or the products, the barrier is only the rise to the higher of those."], "doubts": ["Some of these results are doubtful; see the notes after them."], "notes_on_the_results": {"doubts": ["In rev-vdW-DF2 1 of 5 starts of IrF6* on the clean face didn't stay as they were. The lowest of those became IrF5* + F*, 0.66 eV below the given state, which may be short-lived."]}, "run_times": ["a search for a fragment's layers with the learned potential PET-MAD (98 atoms): 2,523 s on 16 vCPUs (AMD EPYC).", "anneals by molecular dynamics, and relaxations with a learned potential, and not DFT (78 atoms): 129 s on one shared H100.", "relaxations with a learned potential, and not DFT (78 atoms): 1 s on one shared H100.", "rev-vdW-DF2 relaxation of a slab in our DFT code, 4 runs (78 atoms): 43 to 81 s each on 16 vCPUs (AMD EPYC, Intel Xeon).", "rev-vdW-DF2 single point on a slab in our DFT code, with a search for lower electronic states, 4 runs (78 to 85 atoms): 31 to 1,057 s each on 16 vCPUs (AMD EPYC, Intel Xeon).", "a search for a fragment's poses with the learned potential PET-MAD (79 atoms): 738 s on 16 vCPUs (AMD EPYC).", "a search for a step's saddles with the learned potential PET-MAD, 3 runs (79 to 85 atoms): 560 to 1,225 s each on 16 vCPUs (AMD EPYC).", "a search for a fragment's poses among spectators with the learned potential PET-MAD (85 atoms): 970 s on 16 vCPUs (Intel Xeon).", "rev-vdW-DF2 search for a saddle and its ends in our DFT code, with the learned potential PET-MAD choosing the steps, 3 runs (85 atoms): 530 to 1,009 s each on 16 vCPUs (AMD EPYC, Intel Xeon).", "r²SCAN+rVV10 single point on a slab in our DFT code, with a search for lower electronic states, 2 runs (78 to 85 atoms): 154 to 259 s each on 16 vCPUs (AMD EPYC).", "optB88-vdW single point on a slab in our DFT code, with a search for lower electronic states, 2 runs (78 to 85 atoms): 61 to 173 s each on 16 vCPUs (AMD EPYC).", "RPBE single point on a slab in our DFT code, with a search for lower electronic states, 2 runs (78 to 85 atoms): 45 to 50 s each on 16 vCPUs (AMD EPYC).", "rev-vdW-DF2 force constants of an adsorbate by finite differences in our DFT code, 2 runs (85 atoms): 314 to 426 s each on 16 vCPUs (AMD EPYC)."]}